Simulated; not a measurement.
{"molecule": "Cu(allyl)", "what": "How (allyl)copper ionises, takes up an electron and breaks into ions, in the gas", "formula": "C3H5Cu", "ligands": {"allyl": "allyl"}, "about": "Each species is calculated as one molecule in vacuum, in its lowest form found. Molecules are chosen to fill series, and some have never been made.", "series": ["The ions of M(allyl), in the gas", "The ions of CuX, in the gas", "Ions by the loss of allyl from M(allyl), in the gas", "Ions by the loss of X from CuX, in the gas"], "method": {"program": "PySCF 2.15.1, with density fitting. Our own code converges most of its orbitals, by direct minimisation, moves the atoms, and does some of its sums in a faster order.", "structures": "Relaxed in ωB97X-D3(BJ) and def2-TZVP (def2-SVP on C and H past 12 atoms), with core potentials beyond Kr, and with diffuse s and p functions for an anion. Differences of its forces gave the harmonic vibrations. Hirshfeld's charges and spins rest on spherical, spin-restricted Hartree–Fock atoms in their ground configurations, with fractional fillings.", "search": "A neutral's shapes, conformers and spins were searched with the learned potential OrbMol-v2, and then with DFT. Each ion was relaxed in its likely spins, first in def2-SVP, from the neutral's structure, from forms that the potential proposed and, with up to 8 atoms, from stretched and bent ones. It's the lowest form that any start reached, even if its bonds changed. Other isomers weren't searched for, and may lie lower.", "energies": "Differences of single points on those structures, with all electrons and scalar relativity (X2C), in x2c-TZVPPall with diffuse s, p and d functions (on H, x2c-TZVPall with a diffuse s). Each electronic state is the lowest found in ωB97X-D3(BJ), and the other methods start from it. Open shells are unrestricted, and so is a singlet where that was found to lower it. The main method is ωB97M-V, whose VV10 term is added after convergence, and B2GP-PLYP is a double hybrid. Each species has the spin that is lowest in ωB97M-V, unless all three other functionals put another lower. PBE0, and r²SCAN more so, tend to spread a hole or an extra electron too widely, which makes such ions too stable. An anion counts only if it holds its electron, in ωB97M-V and at its own structure, since the energy of one that doesn't depends on the basis.", "CCSD(T)": "On BHandHLYP's determinant of the same state, in x2c-QZVPPall with diffuse s to f functions (on H, x2c-TZVPPall with diffuse s and p). The empty orbitals are cut to the natural ones with fillings over about 10⁻⁴, and MP2 adds the rest. The valence is correlated, with the outer core of groups 1 to 12 and the filled d shell of groups 13 and 14. It isn't extrapolated to a complete basis.", "shared_terms": "Every method's value includes the same spin–orbit shift, from two-component X2C with Boettger's screening, in a split-valence basis, with 30% exact and 70% non-collinear Slater exchange, whose spin part is scaled where a transition metal's spin would otherwise change. In tests that scaling itself lowered a state by up to 0.14 eV (2% of an ionisation energy), and which states had it isn't recorded. The shift can also miss much of a degenerate level's lowering, which matters most in small radicals of heavy metals. Adiabatic values and thresholds are for 0 K, with the same unscaled zero-point energies. Vertical ones have none. An affinity is positive where the anion lies below the neutral.", "neutrals_whose_search_was_refined_in_PBE0-D3(BJ)_in_dft": ["Cu(allyl)", "allyl"]}, "checks_against_measurements": ["On 24 measured vertical ionisation energies of transition metals' compounds (d⁰ and d¹⁰ halides and oxides, metallocenes and two carbonyls), ωB97M-V is off by a mean of 0.22 eV (2.3%), which passes the limit of 5% that was set beforehand, as do its trends. It had no case like this one, so this counts as unchecked.", "On 23 measured adiabatic ionisation energies of transition metals' compounds (small oxides, carbonyls, Cp compounds and three monofluorides), ωB97M-V is off by a mean of 0.22 eV (2.9%), which passes the limit of 5% that was set beforehand, as do its trends. It had no case like this one, so this counts as unchecked.", "On 36 measured adiabatic electron affinities of transition metals' compounds (mostly oxides and carbonyls, with only two halides), ωB97M-V is off by a mean of 0.20 eV (9.8%), which passes the limit of 12% that was set beforehand, as do its trends. It had no case like this one, so this counts as unchecked.", "On 14 measured vertical detachment energies (two thirds of them of metal halides' closed-shell anions), ωB97M-V is off by a mean of 0.13 eV (2.7%), but that is too few to judge. It gave no value for 1 more. Its mean signed error is -2.0%, and its largest is 0.22 eV. Its differences between related molecules are 17% off, and 5 of the 5 that are clearly not zero have the right sign. The other methods' mean errors are PBE0-D3(BJ) 11.1% on 14, r²SCAN-D4 15.0% on 14, B2GP-PLYP-D3(BJ) 5.4% on 14, CCSD(T) 1.2% on 14.", "On 16 measured thresholds of dissociative ionisation (of halomethanes, three hydrides and three carbonyls), ωB97M-V is off by a mean of 0.25 eV (2.1%), which passes the limit of 3% that was set beforehand, as do its trends. It had no case like this one, so this counts as unchecked.", "Vertical affinities and the other thresholds have no check of their own."], "check_of_the_search": "120 of these molecules, of up to 25 atoms, were drawn at random and calculated again from other starts, with twice the search. Of 63 main-group ones, 59 kept their ionisation energies and adiabatic affinity within 0.05 eV (about 0.5% of an ionisation energy), and in 1 a value changed by over 0.2 eV or only one search found the ion. Of 57 with a transition metal, 54 kept their ionisation energies and adiabatic affinity within 0.05 eV (about 0.5% of an ionisation energy), and in none a value changed by over 0.2 eV or only one search found the ion.", "check_in_a_second_code": "Psi4 1.11 repeated ωB97M-V's single points for 56 small molecules drawn at random, from its own first guess and with no search for the electronic state. Of 99 adiabatic ionisation energies and affinities, 88 agree within 0.02 eV (about 0.2% of an ionisation energy, or 1% of an affinity), and 9 differ by over 0.1 eV. In 8 of those Psi4's total energies are the higher, as they would be if it stopped in a higher state. The median difference is 0.3 meV. ", "ionisation": {"vertical_ionisation_energy": {"eV": {"ωB97M-V": 7.77, "PBE0-D3(BJ)": 7.7, "r²SCAN-D4": 7.71, "B2GP-PLYP-D3(BJ)": 7.87, "CCSD(T)": 7.94}, "agreement": "They agree on its sign, and span 0.24 eV (3% of ωB97M-V's).", "of_which_eV": {"spin–orbit": 0.0}}, "adiabatic_ionisation_energy": {"eV": {"ωB97M-V": 7.25, "PBE0-D3(BJ)": 7.26, "r²SCAN-D4": 7.3, "B2GP-PLYP-D3(BJ)": 7.38, "CCSD(T)": 7.33}, "agreement": "They agree on its sign, and span 0.13 eV (2% of ωB97M-V's).", "of_which_eV": {"zero-point": -0.03, "spin–orbit": 0.0}}, "the_ion's_relaxation_from_the_neutral's_structure_in_ωB97M-V_eV": -0.49, "the_orbital_that_is_emptied_in_ωB97M-V": {"percent_on": {"C 2p": 69, "Cu 4s": 21, "Cu 3d": 5}, "rms_radius_Å": 2.0, "without_that_electron_it_is_a": "doublet"}}, "attachment": {"vertical_electron_affinity": {"eV": {"ωB97M-V": 0.51, "PBE0-D3(BJ)": 0.61, "r²SCAN-D4": 0.73, "B2GP-PLYP-D3(BJ)": 0.52, "CCSD(T)": 0.57}, "agreement": "They agree on its sign, and span 0.22 eV (43% of ωB97M-V's).", "of_which_eV": {"spin–orbit": 0.0}}, "adiabatic_electron_affinity": {"eV": {"ωB97M-V": 0.58, "PBE0-D3(BJ)": 0.68, "r²SCAN-D4": 0.79, "B2GP-PLYP-D3(BJ)": 0.58, "CCSD(T)": 0.62}, "agreement": "They agree on its sign, and span 0.21 eV (36% of ωB97M-V's).", "of_which_eV": {"zero-point": 0.04, "spin–orbit": 0.0}}, "anion's_vertical_detachment_energy": {"eV": {"ωB97M-V": 0.62, "PBE0-D3(BJ)": 0.71, "r²SCAN-D4": 0.84, "B2GP-PLYP-D3(BJ)": 0.63, "CCSD(T)": 0.68}, "agreement": "They agree on its sign, and span 0.22 eV (35% of ωB97M-V's).", "of_which_eV": {"spin–orbit": 0.0}}, "the_ion's_relaxation_from_the_neutral's_structure_in_ωB97M-V_eV": -0.03, "the_extra_electron's_orbital_in_the_relaxed_anion_in_ωB97M-V": {"percent_on": {"Cu 4s": 60, "C 2p": 16, "Cu 3d": 4, "beyond the free atoms' filled and partly filled shells": 16}, "rms_radius_Å": 2.7, "without_that_electron_it_is_a": "singlet"}}, "breaking": {"a_threshold_is": "The least energy that an electron has to bring, for two parts at rest in their lowest forms. An ion can appear later than that, since no barrier or rate of breaking is calculated, and attachment happens only at the molecule's resonances, which aren't calculated either. A negative threshold means that the step gives out energy. To break a bond into neutrals or an ion pair, an electron usually has to excite the molecule first, which can take several eV more than the energy given. Only the breaks that are listed were calculated, and another, such as one within a ligand or the loss of H2 or HX, may need less.", "breaks": [{"parts": [{"species": "Cu", "name": "copper atom", "spins": {"Cu": "doublet", "Cu⁺": "singlet", "Cu⁻": "singlet"}, "in_ωB97M-V_eV": {"adiabatic ionisation energy": 7.7, "adiabatic electron affinity": 1.09}}, {"species": "allyl", "name": "allyl radical", "spins": {"allyl": "doublet", "allyl⁺": "singlet", "allyl⁻": "singlet"}, "in_ωB97M-V_eV": {"adiabatic ionisation energy": 8.01, "adiabatic electron affinity": 0.49}}], "thresholds": [{"bond dissociation energy at 0 K": "Cu(allyl) → Cu + allyl", "eV": {"ωB97M-V": 1.8, "PBE0-D3(BJ)": 1.67, "r²SCAN-D4": 1.79, "B2GP-PLYP-D3(BJ)": 1.84, "CCSD(T)": 1.95}, "agreement": "They agree on its sign, and span 0.28 eV (16% of ωB97M-V's).", "of_which_eV": {"zero-point": -0.08, "spin–orbit": 0.0}}, {"dissociative ionisation": "e⁻ + Cu(allyl) → Cu⁺ + allyl + 2 e⁻", "eV": {"ωB97M-V": 9.49, "PBE0-D3(BJ)": 9.66, "r²SCAN-D4": 10.07, "B2GP-PLYP-D3(BJ)": 9.67, "CCSD(T)": 9.69}, "agreement": "They agree on its sign, and span 0.58 eV (6% of ωB97M-V's).", "of_which_eV": {"zero-point": -0.08, "spin–orbit": 0.0}, "dissociation_energy_of_Cu(allyl)⁺_into_these_in_ωB97M-V_eV": 2.24}, {"dissociative ionisation": "e⁻ + Cu(allyl) → Cu + allyl⁺ + 2 e⁻", "eV": {"ωB97M-V": 9.81, "PBE0-D3(BJ)": 9.85, "r²SCAN-D4": 10.1, "B2GP-PLYP-D3(BJ)": 9.82, "CCSD(T)": 10.04}, "agreement": "They agree on its sign, and span 0.29 eV (3% of ωB97M-V's).", "of_which_eV": {"zero-point": -0.02, "spin–orbit": 0.0}, "dissociation_energy_of_Cu(allyl)⁺_into_these_in_ωB97M-V_eV": 2.56}, {"dissociative attachment": "e⁻ + Cu(allyl) → Cu⁻ + allyl", "eV": {"ωB97M-V": 0.7, "PBE0-D3(BJ)": 0.58, "r²SCAN-D4": 0.55, "B2GP-PLYP-D3(BJ)": 0.78, "CCSD(T)": 0.71}, "agreement": "They agree on its sign, and span 0.23 eV (33% of ωB97M-V's).", "of_which_eV": {"zero-point": -0.08, "spin–orbit": 0.0}, "dissociation_energy_of_Cu(allyl)⁻_into_these_in_ωB97M-V_eV": 1.29}, {"dissociative attachment": "e⁻ + Cu(allyl) → Cu + allyl⁻", "eV": {"ωB97M-V": 1.31, "PBE0-D3(BJ)": 1.26, "r²SCAN-D4": 1.45, "B2GP-PLYP-D3(BJ)": 1.38, "CCSD(T)": 1.47}, "agreement": "They agree on its sign, and span 0.21 eV (16% of ωB97M-V's).", "of_which_eV": {"zero-point": -0.16, "spin–orbit": 0.0}, "dissociation_energy_of_Cu(allyl)⁻_into_these_in_ωB97M-V_eV": 1.89}, {"ion pair": "e⁻ + Cu(allyl) → Cu⁻ + allyl⁺ + e⁻", "eV": {"ωB97M-V": 8.71, "PBE0-D3(BJ)": 8.76, "r²SCAN-D4": 8.85, "B2GP-PLYP-D3(BJ)": 8.75, "CCSD(T)": 8.8}, "agreement": "They agree on its sign, and span 0.14 eV (2% of ωB97M-V's).", "of_which_eV": {"zero-point": -0.02, "spin–orbit": 0.0}}]}], "notes": ["In ωB97M-V the lowest dissociative ionisation here is e⁻ + Cu(allyl) → Cu⁺ + allyl + 2 e⁻, at 9.49 eV. It's the lowest in the other methods too.", "In ωB97M-V the lowest dissociative attachment here is e⁻ + Cu(allyl) → Cu⁻ + allyl, at 0.70 eV. It's the lowest in the other methods too."]}, "structures": [{"species": "Cu(allyl)", "spin": "singlet", "in_ωB97X-D3(BJ)": {"parts": [{"part": "Cu", "count": 1, "Hirshfeld_charge_e": 0.31}, {"part": "allyl", "count": 1, "distances_Å": {"Cu–C": [1.924, 2.802, 3.727]}, "Hirshfeld_charge_e": -0.31}], "zero_point_energy_eV": 1.891, "atoms_Å": "Cu 0.000 0.000 0.000; C -0.381 -1.856 0.332; C 0.592 -2.710 -0.392; C 0.360 -3.384 -1.520; H -0.312 -1.984 1.415; H -1.409 -2.038 0.009; H 1.586 -2.779 0.049; H -0.611 -3.354 -2.007; H 1.132 -3.984 -1.989"}}, {"species": "Cu(allyl)⁺", "spin": "doublet", "⟨S²⟩_in_ωB97M-V": 0.77, "starts_relaxed": {"by the learned potential": 18, "by DFT": 2}, "in_ωB97X-D3(BJ)": {"parts": [{"part": "Cu", "count": 1, "Hirshfeld_charge_e": 0.7, "Hirshfeld_spin": 0.15}, {"part": "allyl", "count": 1, "distances_Å": {"Cu–C": [2.08, 2.278, 2.282]}, "Hirshfeld_charge_e": 0.29, "Hirshfeld_spin": 0.85}], "zero_point_energy_eV": 1.862, "atoms_Å": "Cu 0.000 0.000 0.000; C 0.962 -1.602 1.309; C -0.045 -2.034 0.429; C -1.400 -1.699 0.583; H 1.999 -1.857 1.130; H 0.708 -1.155 2.267; H 0.248 -2.613 -0.445; H -1.762 -1.256 1.509; H -2.136 -2.026 -0.141"}}, {"species": "Cu(allyl)⁻", "spin": "doublet", "⟨S²⟩_in_ωB97M-V": 0.76, "starts_relaxed": {"by the learned potential": 14, "by DFT": 2}, "in_ωB97X-D3(BJ)": {"parts": [{"part": "Cu", "count": 1, "Hirshfeld_charge_e": -0.38, "Hirshfeld_spin": 0.86}, {"part": "allyl", "count": 1, "distances_Å": {"Cu–C": [2.01, 2.854, 3.787]}, "Hirshfeld_charge_e": -0.62, "Hirshfeld_spin": 0.14}], "zero_point_energy_eV": 1.847, "atoms_Å": "Cu 0.000 0.000 0.000; C -0.546 3.580 1.108; C 0.004 2.420 1.514; C 0.960 1.567 0.813; H -0.276 4.031 0.156; H -1.304 4.084 1.700; H -0.336 2.036 2.479; H 1.684 1.105 1.493; H 1.482 2.086 0.001"}}], "run_times": ["ωB97X-D3(BJ) relaxations of a neutral species, with its vibrations, and its single points in four functionals and with spin–orbit coupling, and its ions at that structure, its Hartree–Fock orbitals and its dipole in small fields, in PySCF, 3 runs (1 to 9 atoms): 34 to 585 s each on 4 vCPUs (AMD EPYC).", "CCSD(T) in a quadruple-zeta basis, in PySCF, 6 runs (9 atoms): 113 to 1,042 s each on 16 vCPUs (AMD EPYC, Intel Xeon).", "search over the ions' shapes, conformers and spins, with the learned potential OrbMol-v2, 2 runs (8 to 9 atoms): 23 to 38 s each on 4 vCPUs (AMD EPYC, Intel Xeon).", "ωB97X-D3(BJ) relaxations of a cation, with its vibrations, and its single points in four functionals and with spin–orbit coupling, in PySCF, 3 runs (1 to 9 atoms): 14 to 497 s each on 4 vCPUs (AMD EPYC, Intel Xeon).", "ωB97X-D3(BJ) relaxations of an anion, with its vibrations, and its single points in four functionals and with spin–orbit coupling, in PySCF, 3 runs (1 to 9 atoms): 33 to 774 s each on 4 vCPUs (AMD EPYC).", "CCSD(T) in a quadruple-zeta basis, in PySCF, 6 runs (1 to 8 atoms): 12 to 119 s each on 4 vCPUs (AMD EPYC)."]}